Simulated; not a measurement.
{"formula": "Zr6FeTe2", "space_group": "P-62m", "property": "electron–phonon coupling and superconductivity", "method": {"name": "An attempt at harmonic phonons and their coupling to the electrons by linear response in r²SCAN, without spin–orbit coupling", "program": "dft", "known_error": "In our tests, several metals that have been made had an imaginary phonon in PBEsol, and of the 48 that didn't, three had one in r²SCAN."}, "notes": ["The run wasn't on the structure given, but on the one to which it relaxes again in r²SCAN without moments.", "The remaining notes are on the crystal's structure and ground state.", "r²SCAN can give a metal moments that are too large, or that the real one lacks, and can choose the wrong order."], "caution": "The crystal's structure or ground state is in some doubt; see the notes after the results.", "structure": {"cell": {"a": 7.766, "c": 3.68}, "sites": [["Zr", "3f", 0.4074, 0, 0], ["Zr", "3g", 0.7603, 0, 0.5], ["Fe", "1a", 0, 0, 0], ["Te", "2d", "1/3", "2/3", 0.5]], "relaxed_in": "r²SCAN", "starting_structure": "a measured one from the Crystallography Open Database"}, "values": {"electron_phonon_coupling_lambda": null, "superconducting_temperature_K": null}, "ground_state": {"method": "r²SCAN", "program": "dft", "energy_above_hull_meV_per_atom": 0, "magnetic_order": "ferromagnetic", "kind_of_order_is_decided_in_this_method": false}, "notes_on_the_results": {"notes": ["No value is given. The ground state has moments, which a run in PBEsol didn't keep, and this calculation is of the crystal without them.", "In r²SCAN it has an imaginary harmonic phonon, of 5.9i meV at q = (0.5, 0, 0.5) in the reciprocal axes of the cell that is given. The crystal may distort, or be held by its atoms' own motion, or the functional may be wrong. In that phonon, Fe has 69% of the atoms' mean square displacement and Zr 28%. That displacement is 70% along c and 30% in the plane of a and b. Of the mean square motion between Fe and its nearest neighbours (Zr), 17% is along the bonds and the rest across them.", "The remaining notes are on the crystal's structure and ground state.", "The magnetic order is undecided, since an order that lay near or below parallel spins in rougher runs has no final run on this structure.", "A distortion to a lower symmetry shifts atoms by up to 0.07 Å, which is averaged out in the structure that is given."]}, "run_times": {"this_property": ["r²SCAN single point, 2 runs (9 atoms): 7 s (54 k-points) and 21 s (686 k-points) on 4 vCPUs (AMD EPYC).", "r²SCAN relaxation (9 atoms, 250 k-points, 7 steps): 29 s on 4 vCPUs (AMD EPYC).", "r²SCAN DFPT electron–phonon coupling with its ground state, Boltzmann resistivity and Eliashberg equations, stopped early after an imaginary phonon (9 atoms, 128 k-points, 16-point q-mesh): 2.5 min on 60 vCPUs (Intel Xeon).", "Together these used 2.6 vCPU-hours."]}}